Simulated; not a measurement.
{"formula": "K3NbSe4", "space_group": "Pnma", "property": "point defect", "of": {"defect": "As on Se's site", "site": ["Se", "4c", 0.4824, 0.25, 0.0848]}, "method": {"name": "HSE06 supercell at one k-point, with the atoms held where r²SCAN+rVV10 left them after a search in PBEsol, and corrected for its size", "program": "VASP 6.6.1, with our DFT code for the band gap and the permittivities, and pydefect 0.10.1 for the correction", "known_error": "Only two deep acceptors' levels were checked, which were 0.06 and 0.13 eV deeper than measured; it binds localised holes less deeply than our study in r²SCAN, by up to 2 eV in the widest gaps."}, "notes": ["Charges from +1 to −1 were calculated, in a supercell of 64 atoms whose images lie 13.6 Å apart. There, at one mean-value k-point, away from Γ, VASP relaxed 13 defect structures with PBEsol, and then, with r²SCAN+rVV10, the best at each charge that the defect held. A relaxation stops, often at its first step in the second functional, once it is predicted to gain under 4 meV more in the first or 8 meV in the second, and that gain is counted. One that runs out of steps may have up to 50 meV left. The size correction (after Kumagai and Oba) uses a static permittivity of 6.9 to 10.8 by axis. Of three sites it is on the one that is lowest at a charge of −1, by 0.02 and 0.05 eV in PBEsol. Its other charges were started only there, and on another site its levels may differ.", "Only the nearest neighbours are listed, so longer bonds may be left out.", "The remaining notes are on the crystal's structure and ground state.", "The gap in r²SCAN+rVV10 is typically 20 to 30% too narrow, by our tests."], "caution": "Some of these results are doubtful; see the notes after them.", "structure": {"cell": {"a": 9.597, "b": 11.005, "c": 9.659}, "sites": [["K", "4c", 0.1298, 0.25, 0.0886], ["K", "8d", 0.0562, 0.5457, 0.2923], ["Nb", "4c", 0.2122, 0.25, 0.5156], ["Se", "4c", 0.19, 0.25, 0.7624], ["Se", "4c", 0.4824, 0.25, 0.0848], ["Se", "8d", 0.1657, 0.5698, 0.9479]], "relaxed_in": "r²SCAN+rVV10", "starting_structure": "a calculated one from the Materials Project"}, "values": {"host_band_gap_eV": 2.66, "stable_charges": [0, -1], "further_charges_may_be_stable": true, "transition_levels": [{"charges": "0/-1", "above_valence_band_eV": 1.2, "below_conduction_band_eV": 1.46}]}, "ground_state": {"method": "r²SCAN+rVV10", "program": "our DFT code", "energy_above_hull_meV_per_atom": 0, "magnetic_order": "none"}, "notes_on_the_results": {"notes": ["VASP then ran HSE06 on three of the defect's structures and on the perfect cell, with the atoms held. Those are the states that were stable in r²SCAN or might become so, and the hybrid hasn't tested any other charge. The valence-band top is the perfect cell's highest level, moved by r²SCAN's step from its k-point to the true top, and the gap of 2.7 eV is HSE06's by our DFT code.", "As the Fermi level rises through the gap, the defect's charge goes from 0 to −1. (0/−1) lies 1.20 eV above the valence-band top and 1.46 eV below the conduction-band bottom. No positive state was found to be stable in the gap (but no starting structure put a second hole into the first one's distortion).", "Counting from the valence-band top, the study from r²SCAN+rVV10's energies, in the same gap, has (0/−1) at 1.49 eV. That study's energy at a charge of 0 isn't plain r²SCAN's, whose self-interaction tends to spread a carrier. The trapped hole's energy is taken from its orbital, as calculated in the same structure without that carrier.", "At a charge of −1, it has 1 Nb at 2.38 Å, where Se had 1 Nb at 2.41 Å. At a charge of 0, with one unpaired electron and 52% of the atoms' spin on one As, it has 1 Nb at 2.44 Å and 1 K at 3.35 Å, where Se had 1 Nb at 2.41 Å and 1 K at 3.38 Å.", "With self-interaction taken out, the study in r²SCAN traps a hole 1.49 eV from the valence-band top, at a charge of 0. Methods can differ by half an eV or more on such a carrier, even on one structure.", "HSE06 often makes so wide a gap too narrow, by a few tenths of an eV or, in the widest, by over 2 eV, so levels may lie further from one edge or both than is given, and one just inside the true gap may be missed."]}, "run_times": {"this_property": ["Our DFT code, r²SCAN single point (32 atoms, 8 k-points): 24 s on 4 vCPUs (AMD EPYC).", "Our DFT code, r²SCAN single point (32 atoms, 36 k-points): 13 s on 16 vCPUs (AMD EPYC).", "Our DFT code, r²SCAN single point with band energies, 2 runs (32 atoms): 9 s (3×3×3 k-mesh, bands at 4 k-points) and 27 s (8 k-points, bands at 46 k-points) on 16 vCPUs (AMD EPYC).", "Our DFT code, r²SCAN single point with band energies (32 atoms, 8 k-points, bands at 4 k-points): 27 s on 4 vCPUs (AMD EPYC).", "Our DFT code, HSE06 single point (32 atoms, 4 k-points): 3.0 min on 32 vCPUs (Intel Xeon).", "Our DFT code, r²SCAN DFPT Γ-point phonons, permittivity and Born charges with their ground state (32 atoms, 3×3×3 k-mesh, further k-points of its own for the field's response): 7.2 min on 16 vCPUs (Intel Xeon).", "pydefect, finite-size charge corrections, 20 runs: 1 to 3 s each on 4 vCPUs (AMD EPYC), summing to 47 s.", "Its runs, timed or not, include those on the perfect crystal, and the semilocal search for the defect's structures."]}}